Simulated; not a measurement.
{"formula": "Sc2Rh5ZnGe2", "space_group": "P4/mbm", "property": "electric field gradients and quadrupole couplings", "method": {"name": "r²SCAN", "program": "dft", "known_error": "In our tests on 74 crystals, 83 quadrupole couplings of various elements lay typically 10% from the measured ones, and within 25% four times in five, though small ones can be far off."}, "notes": ["The gradients are for atoms at rest. Vzz is the tensor's principal value of largest size. A coupling is the size of eQVzz/h, for the isotope's tabulated quadrupole moment Q (Stone, IAEA, INDC(NDS)-0833, 2021). A site's number counts its element's sites in the structure's order."], "caution": "Some of these results are doubtful; see the notes after them.", "structure": {"cell": {"a": 9.446, "c": 3.46}, "sites": [["Sc", "4g", 0.1711, 0.6711, 0], ["Rh", "2c", 0, 0.5, 0.5], ["Rh", "8j", 0.0686, 0.2026, 0.5], ["Zn", "2a", 0, 0, 0], ["Ge", "4g", 0.3706, 0.8706, 0]], "relaxed_in": "r²SCAN", "starting_structure": "a calculated one from the Alexandria database"}, "values": {"sites": {"Sc": {"Vzz_1e21_V_per_m2": -2.11, "asymmetry": 0.31, "Vzz_axis": "at right angles to c (towards a neighbouring Ge)", "isotope": "45Sc", "quadrupole_coupling_size_MHz": 11.2, "highest_NQR_line_MHz": 2.38}, "Rh1": {"Vzz_1e21_V_per_m2": 4.14, "asymmetry": 0.81}, "Rh2": {"Vzz_1e21_V_per_m2": 5.1, "asymmetry": 0.44}, "Zn": {"Vzz_1e21_V_per_m2": -0.21, "asymmetry": 0.0, "isotope": "67Zn", "quadrupole_coupling_size_MHz": 0.61, "highest_NQR_line_MHz": 0.183}, "Ge": {"Vzz_1e21_V_per_m2": -3.59, "asymmetry": 0.11, "isotope": "73Ge", "quadrupole_coupling_size_MHz": 17.0, "highest_NQR_line_MHz": 2.83}}}, "ground_state": {"method": "r²SCAN", "program": "dft", "energy_above_hull_meV_per_atom": 63, "magnetic_order": "none"}, "notes_on_the_results": {"notes": ["At Rh1, Rh2, Zn and Ge, a coarser mesh of k-points may change the gradient by up to a quarter, or by 0.04 × 10²¹ V/m² where it is small.", "Where the asymmetry is near 1, Vzz's sign and axis say little."]}, "run_times": {"this_property": ["r²SCAN single point with electric field gradients, 2 runs (20 atoms): 25 s (288 k-points) and 40 s (600 k-points) on 16 vCPUs (Intel Xeon)."]}}